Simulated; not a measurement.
{"formula": "PbGaF5", "space_group": "I4/m", "property": "band gap under pressure", "method": {"name": "r²SCAN, from cells of slightly less and more volume with the shape and atoms relaxed, at 0 K", "program": "dft", "known_error": "In our tests of r²SCAN on nine mostly stiff crystals without moments, the gap's dE/d ln V was on average 1.0 eV from the measured one and its dE/dP 7 meV per GPa, though a soft crystal's error per GPa can be many times that."}, "notes": ["The slopes leave out spin–orbit coupling, which can change them.", "The remaining notes are on the crystal's structure and ground state.", "Without spin–orbit coupling, the gap in r²SCAN of a halide of Tl or Pb is typically about 10% too narrow.", "With spin–orbit coupling a gap in r²SCAN is usually too narrow, so it needn't be nearer the real one than the gap without."], "caution": "Some of these results are doubtful; see the notes after them.", "values": {"gap_slope_with_pressure_meV_per_GPa": 10.5, "gap_slope_with_log_volume_eV": -0.63, "least_direct_gap_slope_with_log_volume_eV": -0.84, "hydrostatic_bulk_modulus_GPa": 59.5}, "structure": {"cell": {"a": 14.483, "c": 7.401}, "sites": [["Pb", "8h", 0.0485, 0.2249, 0], ["Pb", "8h", 0.2598, 0.429, 0], ["Ga", "4c", 0, 0.5, 0], ["Ga", "4e", 0, 0, 0.2518], ["Ga", "8h", 0.1839, 0.6658, 0], ["F", "2a", 0, 0, 0], ["F", "2b", 0, 0, 0.5], ["F", "4d", 0, 0.5, 0.25], ["F", "8h", 0.0633, 0.3852, 0], ["F", "8h", 0.12, 0.5471, 0], ["F", "8h", 0.2278, 0.2583, 0], ["F", "16i", 0.0451, 0.8787, 0.2465], ["F", "16i", 0.0974, 0.7078, 0.1729], ["F", "16i", 0.1063, 0.2423, 0.3249]], "relaxed_in": "r²SCAN", "starting_structure": "a calculated one from the Materials Cloud three-dimensional crystals database, as copied in the data set Massive Atomic Diversity"}, "ground_state": {"method": "r²SCAN", "program": "dft", "energy_above_hull_meV_per_atom": 11, "band_gap_eV": 5.4, "band_gap_with_spin_orbit_eV": 5.0, "magnetic_order": "none"}, "notes_on_the_results": {"notes": ["With 2% less and more volume (steps of 0.02 in ln V), and the shape and atoms relaxed, the pressure changes by +1.29 and −1.09 GPa, which is a bulk modulus of 59.5 GPa. Each 1% of volume changes a by 0.39% and c by 0.21%.", "The r²SCAN gap changes by +12 meV when squeezed and by −13 meV when stretched, so dE/d ln V is −0.63 eV and dE/dP is 10.5 meV per GPa.", "The least direct gap changes by +14 meV when squeezed and by −19 meV when stretched, so its dE/d ln V is −0.84 eV and its dE/dP is 14.1 meV per GPa.", "Its elastic constants didn't settle whether the structure is mechanically stable, and these results are for it with its symmetry kept.", "A slope of under 1 eV in the volume is within the method's error, so even its sign is unsure.", "The remaining notes are on the crystal's structure and ground state.", "The crystal lies 11 meV per atom above another structure of this formula, one built by analogy with a form of BaGaF₅, in space group P2_12_12_1.", "The ground state's band edges weren't searched for again with spin–orbit coupling, so its gap with that may be too wide."]}, "run_times": {"this_property": ["r²SCAN relaxation in a fixed cell, 5 runs (56 atoms, 48 k-points): from 19 s (1 step) to 84 s (6 steps) on 16 vCPUs (Intel Xeon), summing to 4.7 min.", "r²SCAN single point with band energies, 3 runs (56 atoms, 3×3×3 k-mesh, bands at 14 k-points): 18 to 23 s each on 16 vCPUs (Intel Xeon), summing to 63 s.", "Together these used 92 vCPU-minutes."]}}